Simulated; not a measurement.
{"formula": "AgCuFeO4", "space_group": "C2/m", "property": "magnetocrystalline anisotropy and orbital moments", "method": {"name": "r²SCAN with spin–orbit coupling, in the projected form, by second variation, without the spins' canting", "program": "dft", "known_error": "Our tests hardly cover such a crystal, and so don't give its error. r²SCAN has no unique form for spins that can tilt. On 60 random magnets with small cells, in the DFT code but with older PAW data and coarser k-meshes, the spin–orbit part in its multicollinear form, which we trust less, differed from the projected form's by a median of 21%, and had the other sign for 6."}, "notes": ["None of the insulators with first-row d³ or high-spin d⁵ ions that we set against measurement had a measured anisotropy over 0.3 meV per magnetic atom. Where the calculated one was larger, PBE and r²SCAN have differed by as much as a factor of two or three.", "An element's sites are numbered as they come in the structure.", "The remaining notes are on the crystal's structure and ground state.", "In our tests on oxides, the gap in r²SCAN with a U missed measured ones by 0.5 eV on average, and was about as often too wide as too narrow.", "r²SCAN+U can choose the wrong magnetic order, or give one to a crystal that really has none."], "caution": "Some of these results are doubtful; see the notes after them.", "values": {"anisotropy_constant_MJ_per_m3": 1.38, "anisotropy_energy_meV_per_magnetic_atom": 0.71, "easy_axis": "[0.93 0 1]", "hard_axis": "[−0.05 0 1]", "direction_is_clear_of_the_known_error": null, "orbital_moments_μB": {"spins along [0.93 0 1]": {"Fe": 0.004}, "spins along b": {"Fe": 0.021}}}, "structure": {"cell": {"a": 11.459, "b": 5.741, "c": 5.52, "beta": 115.61}, "sites": [["Ag", "4i", 0.4017, 0, 0.6165], ["Cu", "2a", 0, 0, 0], ["Cu", "2c", 0, 0, 0.5], ["Fe", "4e", 0.25, 0.25, 0], ["O", "4i", 0.2444, 0, 0.2155], ["O", "4i", 0.264, 0, 0.7963], ["O", "8j", 0.0395, 0.2082, 0.7851]], "relaxed_in": "r²SCAN+U (U = 3 eV on Cu and 2.5 eV on Fe)", "starting_structure": "a calculated one, made by putting other elements into a structure from the Materials Project or the Crystallography Open Database and relaxing it with the learned potential PET-OMat"}, "ground_state": {"method": "r²SCAN+U", "program": "dft", "energy_above_hull_meV_per_atom": 115, "magnetic_order": "antiferromagnetic"}, "notes_on_the_results": {"notes": ["In the calculated order, spins are opposed in all of the Fe–Fe pairs at 2.87 Å. The real crystal's pattern can be another.", "These values may be far off, even in sign, since it is an insulator whose Fe has 4 of one spin's d orbitals, and none of the other's, over 80% full.", "Spin–orbit coupling is added to the collinear state by second variation. In r²SCAN the spin moments within atomic spheres are Fe ±3.07, O3 ±0.08 μB. This calculation leaves out the U, so its moments and gap differ from the ground state's. Without spin–orbit coupling, and on a rough k-mesh, the gap is about 0.3 eV.", "The easiest direction comes out as [0.93 0 1]. Spins along b cost 0.71 meV per magnetic atom more, and along [−0.05 0 1], the hardest, 0.78. The barrier between the first two is K = 1.38 MJ/m³.", "In meV per magnetic atom, the energy along b less that along [0.93 0 1] is made of +0.63 from spin–orbit coupling in second variation and +0.07 from the dipolar fields between the atoms (without a sample's shape). Half the change in each element's spin–orbit energy is Ag +0.02, Cu −0.06, Fe +0.66, O +0.00. That splits what two elements cause together equally between them, and would add up to the first part if second order were exact.", "Orbital moments are means over a site's atoms, projected on orthogonalised (Löwdin) atomic orbitals, in second variation, and positive where parallel to the atom's spin.", "The dipolar part is summed over the spin density of the run without spin–orbit coupling. It leaves out each atom's field on itself, taking an atom to be all the points that lie nearest to it. With touching spheres as the atoms, it would be +0.09 meV per magnetic atom, in place of +0.07.", "In its projected form, r²SCAN sees the spin density only along the direction that is being tested, so a tilt of the spins away from that direction has no exchange field. Symmetry lets the spins cant when they lie along some of these directions. The projected form leaves out the energy of that canting, which can exceed the whole anisotropy, and reverse its sign. Second variation in the multicollinear form, which includes canting but can also give an ion a false anisotropy, above all one of spin ½, would make the whole energy along b less that along [0.93 0 1] +0.88 meV per magnetic atom, in place of +0.71.", "The finest k-mesh has 512 points, with a smearing of 0.05 eV. The directions are compared by their free energies at that smearing. The PAW data and the cutoff, of 594 eV, are the defaults of the DFT code.", "The anisotropy is for 0 K, and includes the dipolar energy. We haven't tested the orbital moments against measurements. The anisotropy belongs to the distorted crystal, and can be quite different in space group Imma, with which the relaxation began.", "The remaining notes are on the crystal's structure and ground state.", "The crystal's relaxation began in space group Imma with 14 atoms in the primitive cell, and didn't keep that symmetry."]}, "run_times": {"this_property": ["r²SCAN single point (28 atoms, 64 k-points, spin-polarised): 29 s on 8 vCPUs (Intel Xeon).", "NumPy and SciPy, dipolar sum over the spin density: 16 s on 8 vCPUs (Intel Xeon).", "r²SCAN single point with force-theorem magnetic anisotropy, continued from the converged state, 3 runs (28 atoms, 64 k-points, spin-polarised): from 1.7 min to 6.9 min (512-point k-mesh for the non-self-consistent bands) on 8 vCPUs (Intel Xeon), summing to 14 min.", "Together these used 2.0 vCPU-hours."]}}